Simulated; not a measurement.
{"formula": "AgCuCdGeSe4", "space_group": "I-4", "property": "point defect", "of": {"defect": "Cu vacancy"}, "method": {"name": "HSE06 supercell at one k-point, with the atoms held where r²SCAN+rVV10 left them after a search in PBEsol, and corrected for its size", "program": "VASP 6.6.1, with our DFT code for the band gap and the permittivities, and pydefect 0.10.1 for the correction", "known_error": "This sort of defect wasn't checked systematically, but donors' levels deeper than 0.1 eV were 0.3 eV from measured ones on average, and anion vacancies' 0.5 eV."}, "notes": ["A shallow level's depth isn't the hybrid's own, since the model takes its mass and permittivity from the study in r²SCAN.", "The remaining notes are on the crystal's structure and ground state.", "r²SCAN+rVV10 puts Cu's and Ag's filled d levels too high, so such a compound's gap is typically 0.6 to 1.1 eV too narrow, and can close."], "caution": "Some of these results are doubtful; see the notes after them.", "structure": {"cell": {"a": 5.863, "c": 11.303}, "sites": [["Ag", "2a", 0, 0, 0], ["Cu", "2b", 0, 0, 0.5], ["Cd", "2c", 0, 0.5, 0.25], ["Ge", "2d", 0, 0.5, 0.75], ["Se", "8g", 0.2134, 0.2544, 0.6222]], "relaxed_in": "r²SCAN+rVV10", "starting_structure": "a calculated one from the Open Quantum Materials Database"}, "values": {"host_band_gap_eV": 0.81, "stable_charges": [0, -1], "transition_levels": [{"charges": "0/-1", "above_valence_band_eV": 0.05, "below_conduction_band_eV": 0.76, "kind": "shallow acceptor"}]}, "ground_state": {"method": "r²SCAN+rVV10", "program": "our DFT code", "energy_above_hull_meV_per_atom": 13, "magnetic_order": "none"}, "notes_on_the_results": {"notes": ["Charges from +1 to −1 were calculated, in a supercell of 48 atoms whose images lie 10.9 Å apart. There, at one mean-value k-point, away from Γ, VASP relaxed six defect structures with PBEsol, and then, with r²SCAN+rVV10, the best at each charge that the defect held. A relaxation stops, often at its first step in the second functional, once it is predicted to gain under 4 meV more in the first or 8 meV in the second, and that gain is counted. One that runs out of steps may have up to 50 meV left. The size correction (after Kumagai and Oba) uses a static permittivity of 11.8 to 12.9 by axis, from our DFT code's perturbation theory with r²SCAN. That functional gives this crystal a direct gap of only 0.16 eV, so the permittivity is a rough one, from a coarse k-mesh that avoids the points of high symmetry.", "VASP then ran HSE06 on two of the defect's structures and on the perfect cell, with the atoms held. Those are the states that were stable in r²SCAN or might become so, and the hybrid hasn't tested any other charge. The valence-band top is the perfect cell's highest level, moved by r²SCAN's step from its k-point to the true top, and the gap of 0.8 eV is HSE06's by our DFT code.", "As the Fermi level rises through the gap, the defect's charge goes from 0 to −1. (0/−1) is shallow: no deeper state of its hole was found, and a hydrogen-like model with a calculated band mass of 0.59 free-electron masses binds it by roughly 0.051 eV. No positive state was found to be stable in the gap.", "Counting from the valence-band top, the study from r²SCAN+rVV10's energies, in the same gap, has (0/−1) shallow, about 0.051 eV from the valence-band top by a hydrogen-like model.", "At a charge of −1, its 4 nearest Se (at first 2.39 Å away) move about 0.15 Å inwards.", "In HSE06 some of the charge is in a band at a charge of 0, so that state is left out.", "These further numbers aren't settled. A state at a charge of 0 isn't counted, since some of the charge is in a band. If it is counted, then by HSE06's own states, at 0 and −1, (0/−1) lies 0.08 eV above the valence-band top. The energy of so spread a hole depends on the cell. At its one k-point, the perfect crystal's highest filled level lies 0.11 eV below the valence-band top, and the hole gains up to 0.11 eV by exchange with itself."]}, "run_times": {"this_property": ["Our DFT code, r²SCAN single point, 2 runs (8 atoms): 11 s (4×4×4 k-mesh) and 22 s (200 k-points) on 4 vCPUs (AMD EPYC).", "Our DFT code, r²SCAN single point with band energies, 3 runs (8 atoms): from 16 s (128 k-points, bands at 3 k-points) to 35 s (128 k-points, bands at 97 k-points) on 4 vCPUs (AMD EPYC), summing to 67 s.", "Our DFT code, HSE06 single point with band energies, 2 runs (8 atoms, 75 k-points): 71 s (bands at 3 k-points) and 2.5 min (bands at 1 k-point) on 16 vCPUs.", "Our DFT code, HSE06 single point (8 atoms, 75 k-points): 42 s on 16 vCPUs (AMD EPYC).", "Our DFT code, r²SCAN DFPT permittivity and Born charges with their ground state (8 atoms, 4×4×4 k-mesh): 3.6 min on 16 vCPUs (AMD EPYC).", "Our DFT code, r²SCAN DFPT Γ-point phonons with their ground state (8 atoms, 4×4×4 k-mesh): 11 min on 16 vCPUs (AMD EPYC).", "pydefect, finite-size charge corrections, 6 runs: 2 to 3 s each on 4 vCPUs, summing to 15 s.", "Its runs, timed or not, include those on the perfect crystal, and the semilocal search for the defect's structures."]}}